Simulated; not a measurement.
{"formula": "SrNi2Si", "space_group": "Pmmn", "property": "surface energy and work function", "of": {"face": "(0 1 0)", "termination": "Ni, with SrSi at 1.20 Å beneath it as cut"}, "method": {"name": "r²SCAN on a slab", "program": "dft", "known_error": "In our r²SCAN tests, work functions were 0.2 eV too low on average and up to 0.7 (37 faces of 16 crystals), and five elements' mean surface energies within 21% of measurement; compounds' are untested."}, "notes": ["The slab has no spin, so any moment that Ni would take up at the face is left out.", "The surface stress is rough: in our test on one face of a metal, it went from 0.8 to 1.9 N/m with the mesh and the thickness.", "The cut breaks 17.7 Sr–Ni (3.27 Å), 8.8 Ni–Ni (2.45 Å) and 8.8 Ni–Si (2.32 Å) bonds per nm², besides 8.8 Sr–Si (3.63 Å) contacts, for the two new faces together.", "The slab is bare and stoichiometric. A learned potential (PET-OMat) chose its cut and starting positions, from which r²SCAN relaxed it. A reconstruction may have been missed, and no other thickness was tried."], "values": {"surface_energy_J_per_m2": 1.47, "work_function_eV": 3.53, "tensile_surface_stress_averaged_over_directions_N_per_m": 0.9, "outer_atoms_move_out_from_slab_middle_A": {"Ni": -0.18}}, "structure": {"origin_choice": 2, "cell": {"a": 3.994, "b": 6.483, "c": 5.671}, "sites": [["Sr", "2a", 0.25, 0.25, 0.1179], ["Ni", "4e", 0.25, 0.0645, 0.6009], ["Si", "2b", 0.25, 0.75, 0.4046]], "relaxed_in": "r²SCAN", "starting_structure": "a calculated one from the Open Quantum Materials Database", "slab": {"atoms": 16, "thickness_A": 13.0, "surface_cell": {"a": 3.99, "b": 5.67, "gamma": 90.0}}}, "ground_state": {"method": "r²SCAN", "program": "dft", "energy_above_hull_meV_per_atom": 0, "magnetic_order": "none"}, "run_times": {"this_property": ["The learned potential PET-OMat, first guess at the structure, which DFT may not use (8 atoms): 8 s on 4 vCPUs (AMD EPYC).", "The learned potential PET-OMat, screening and relaxations of candidate slabs, 3 runs (at most 112 atoms): from 48 s (1 face) to 2.3 min (13 faces) on 16 vCPUs (AMD EPYC), summing to 3.9 min.", "r²SCAN relaxation in a fixed cell, 3 runs (cell with vacuum): from 23 s (16 atoms, 70 k-points, 5 steps) to 39 s (24 atoms, 50 k-points, 4 steps) on 16 vCPUs (AMD EPYC), summing to 93 s.", "r²SCAN single point, 6 runs: from 15 s (8 atoms, 1,512 k-points) to 38 s (24 atoms, 98 k-points, cell with vacuum) on 16 vCPUs (AMD EPYC), summing to 2.5 min.", "Together these used 2.1 vCPU-hours.", "These runs were for 3 cuts of its faces together."]}}